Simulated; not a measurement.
{"formula": "C11H8AgN5O3", "space_group": "P-1", "property": "electric field gradients and quadrupole couplings", "method": {"name": "r²SCAN+rVV10", "program": "dft", "known_error": "In our tests on 74 crystals, 83 quadrupole couplings of various elements lay typically 10% from the measured ones, and within 25% four times in five, though small ones can be far off."}, "notes": ["The gradients are for atoms at rest. Vzz is the tensor's principal value of largest size. A coupling is the size of eQVzz/h, for the isotope's tabulated quadrupole moment Q (Stone, IAEA, INDC(NDS)-0833, 2021). A site's number counts its element's sites in the structure's order.", "Our tests had no ²H, and no ¹⁴N in a molecule. Where water or a CH₃, NH₃ or NH₄ group turns, a measured coupling is an average, and can be far smaller.", "The remaining notes are on the crystal's structure and ground state.", "r²SCAN+rVV10 puts Cu's and Ag's filled d levels too high, so such a compound's gap is typically 0.6 to 1.1 eV too narrow, and can close."], "caution": "Some of these results are doubtful; see the notes after them.", "values": {"sites": {"Ag": {"Vzz_1e21_V_per_m2": -14.6, "asymmetry": 0.27}, "C1": {"Vzz_1e21_V_per_m2": -2.17, "asymmetry": 0.17}, "C2": {"Vzz_1e21_V_per_m2": 2.73, "asymmetry": 0.32}, "C3": {"Vzz_1e21_V_per_m2": -2.34, "asymmetry": 0.32}, "C4": {"Vzz_1e21_V_per_m2": -2.86, "asymmetry": 0.17}, "C5": {"Vzz_1e21_V_per_m2": 2.72, "asymmetry": 0.38}, "C6": {"Vzz_1e21_V_per_m2": 2.72, "asymmetry": 0.07}, "C7": {"Vzz_1e21_V_per_m2": 2.94, "asymmetry": 0.93}, "C8": {"Vzz_1e21_V_per_m2": 4.09, "asymmetry": 0.08}, "C9": {"Vzz_1e21_V_per_m2": 3.26, "asymmetry": 0.1}, "C10": {"Vzz_1e21_V_per_m2": 2.33, "asymmetry": 0.59}, "C11": {"Vzz_1e21_V_per_m2": 3.24, "asymmetry": 0.14}, "O1": {"Vzz_1e21_V_per_m2": 21.6, "asymmetry": 0.81, "isotope": "17O", "quadrupole_coupling_size_MHz": 13.4, "highest_NQR_line_MHz": 3.65}, "O2": {"Vzz_1e21_V_per_m2": 21.2, "asymmetry": 0.96, "isotope": "17O", "quadrupole_coupling_size_MHz": 13.1, "highest_NQR_line_MHz": 3.49}, "O3": {"Vzz_1e21_V_per_m2": 21.6, "asymmetry": 0.78, "isotope": "17O", "quadrupole_coupling_size_MHz": 13.4, "highest_NQR_line_MHz": 3.68}, "N1": {"Vzz_1e21_V_per_m2": -6.73, "asymmetry": 0.54, "Vzz_axis": "at 67° to its shortest bond (to N)", "isotope": "14N", "quadrupole_coupling_size_MHz": 3.33, "highest_NQR_line_MHz": 2.95}, "N2": {"Vzz_1e21_V_per_m2": -8.99, "asymmetry": 0.72, "Vzz_axis": "at 46° to its shortest bond (to N)", "isotope": "14N", "quadrupole_coupling_size_MHz": 4.44, "highest_NQR_line_MHz": 4.13}, "N3": {"Vzz_1e21_V_per_m2": -6.96, "asymmetry": 0.41, "Vzz_axis": "at 90° to its shortest bond (to N)", "isotope": "14N", "quadrupole_coupling_size_MHz": 3.44, "highest_NQR_line_MHz": 2.93}, "N4": {"Vzz_1e21_V_per_m2": -6.91, "asymmetry": 0.07, "Vzz_axis": "at 55° to its shortest bond (to C)", "isotope": "14N", "quadrupole_coupling_size_MHz": 3.41, "highest_NQR_line_MHz": 2.62}, "N5": {"Vzz_1e21_V_per_m2": -0.41, "asymmetry": 0.89, "Vzz_axis": "along b", "isotope": "14N", "quadrupole_coupling_size_MHz": 0.201, "highest_NQR_line_MHz": 0.195}, "H1": {"Vzz_1e21_V_per_m2": 2.85, "asymmetry": 0.05, "isotope": "2H", "quadrupole_coupling_size_MHz": 0.197, "highest_NQR_line_MHz": 0.15}, "H2": {"Vzz_1e21_V_per_m2": 2.78, "asymmetry": 0.07, "isotope": "2H", "quadrupole_coupling_size_MHz": 0.192, "highest_NQR_line_MHz": 0.148}, "H3": {"Vzz_1e21_V_per_m2": 2.84, "asymmetry": 0.07, "isotope": "2H", "quadrupole_coupling_size_MHz": 0.196, "highest_NQR_line_MHz": 0.151}, "H4": {"Vzz_1e21_V_per_m2": 2.97, "asymmetry": 0.05, "isotope": "2H", "quadrupole_coupling_size_MHz": 0.205, "highest_NQR_line_MHz": 0.157}, "H5": {"Vzz_1e21_V_per_m2": 2.84, "asymmetry": 0.03, "isotope": "2H", "quadrupole_coupling_size_MHz": 0.196, "highest_NQR_line_MHz": 0.149}, "H6": {"Vzz_1e21_V_per_m2": 2.78, "asymmetry": 0.05, "isotope": "2H", "quadrupole_coupling_size_MHz": 0.192, "highest_NQR_line_MHz": 0.147}, "H7": {"Vzz_1e21_V_per_m2": 2.75, "asymmetry": 0.08, "isotope": "2H", "quadrupole_coupling_size_MHz": 0.19, "highest_NQR_line_MHz": 0.146}, "H8": {"Vzz_1e21_V_per_m2": 2.79, "asymmetry": 0.06, "isotope": "2H", "quadrupole_coupling_size_MHz": 0.193, "highest_NQR_line_MHz": 0.148}}}, "structure": {"cell": {"a": 8.173, "b": 8.47, "c": 9.554, "alpha": 102.14, "beta": 108.62, "gamma": 108.81}, "sites": [["Ag", "2i", 0.1778, 0.3708, 0.4428], ["C", "2i", 0.1129, 0.6104, 0.8826], ["C", "2i", 0.1323, 0.7526, 1.0013], ["C", "2i", 0.1964, 0.2345, 0.7303], ["C", "2i", 0.2033, 0.4991, 0.9175], ["C", "2i", 0.2245, 0.1363, 0.828], ["C", "2i", 0.2424, 0.7754, 0.1538], ["C", "2i", 0.245, 0.0609, 0.5434], ["C", "2i", 0.2692, -0.0039, 0.7779], ["C", "2i", 0.2762, 0.955, 0.6319], ["C", "2i", 0.3159, 0.5231, 0.0715], ["C", "2i", 0.33, 0.6613, 0.1883], ["O", "2i", 0.2626, 0.1985, 0.234], ["O", "2i", 0.4695, 0.7129, 0.7898], ["O", "2i", 0.4694, 0.6622, 0.5566], ["N", "2i", 0.0132, 0.5511, 0.7222], ["N", "2i", 0.0359, 0.4141, 0.6576], ["N", "2i", 0.1507, 0.3793, 0.7728], ["N", "2i", 0.2094, 0.201, 0.5924], ["N", "2i", 0.4419, 0.2742, 0.2948], ["H", "2i", 0.0626, 0.8385, 0.9739], ["H", "2i", 0.2136, 0.1682, 0.9396], ["H", "2i", 0.2525, 0.0396, 0.4302], ["H", "2i", 0.2623, 0.8845, 0.2496], ["H", "2i", 0.2989, 0.9193, 0.8521], ["H", "2i", 0.3054, 0.8433, 0.5878], ["H", "2i", 0.3865, 0.438, 0.0991], ["H", "2i", 0.4105, 0.6821, 0.3103]], "relaxed_in": "r²SCAN+rVV10", "starting_structure": "a measured one from the Crystallography Open Database"}, "ground_state": {"method": "r²SCAN+rVV10", "program": "dft", "energy_above_hull_meV_per_atom": 411, "magnetic_order": "none"}, "notes_on_the_results": {"notes": ["By Löwdin's projections, N2's p orbital along the axis of Vzz holds 1.46 electrons, and the two across it 1.06 each on average; N3's p orbital along the axis of Vzz holds 1.47 electrons, and the two across it 1.14 each on average; N4's p orbital along the axis of Vzz holds 1.56 electrons, and the two across it 1.19 each on average. These counts move charge from anions to cations, so they compare only between sites with like neighbours, and to about 0.03 electron. In our tests such counts followed large changes of a gradient, but not always those of about 10%.", "Where the asymmetry is near 1, Vzz's sign and axis say little.", "The remaining notes are on the crystal's structure and ground state.", "Its volume ends 6% smaller than in the measured structure from which it began. The calculation leaves out thermal and zero-point expansion."]}, "run_times": {"this_property": ["r²SCAN+rVV10 single point with electric field gradients (56 atoms, 80 k-points): 22 s on 16 vCPUs (AMD EPYC).", "r²SCAN+rVV10 single point (56 atoms, 80 k-points): 52 s on 16 vCPUs (Intel Xeon).", "Together these used 20 vCPU-minutes."]}}